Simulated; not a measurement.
{"material": "amorphous SiO₂/largely crystalline HfO₂ with an oxide layer of 75% Ba and 25% Tb", "family": "dipole layers between amorphous silica and largely crystalline hafnia", "design": {"dopant": "Tb", "codopant": "Ba", "share": 75}, "added_cations_1e14_per_cm2": {"Ba": 5.44, "Tb": 1.81}, "method": "Learned potentials made this structure. NEP89 quenched the two films, and PET-MAD relaxed them, and then, with every mass set to 25 u, melted the middle of the stack at 5000 K, held it at 3200 K for 4.5 ps, cooled it to 1400 K in 9 ps and then to 100 K, and relaxed it. r²SCAN in our DFT code at 500 eV (PAW, Γ point, dipole correction) then relaxed it for up to 12 steps, towards 0.12 eV/Å. Atoms tagged 0 stayed where the potentials put them, and those tagged 2 moved as one body. The undoped stacks' and crystalline oxides' values were calculated beforehand in our DFT code, with the same PAW files. A threshold shift is the vacuum step of a blank, which is the same stack with a layer of HfO₂, less this stack's. The learned potential is poor for open 4f shells, so it melted Y in place of Tb, and only the DFT relaxation tells the two apart. There Tb is trivalent, with its 4f electrons held in the core, so their levels are left out of the gap.", "check_against_measurements": "This method missed its check: for six elements, differences between mean shifts were 0.32 V off, where 0.25 was allowed and predicting no change gives 0.44. That supports a large change's direction, and not its size. The other quantities are unchecked. No measured shift was compared for Ba. No measured shift was compared for Tb.", "limits": "There is no silicon channel, gate metal or fixed charge, and the layer was put at the interface by hand. The potentials have no explicit long-range electrostatics. PET-MAD's energies favour large dipoles more than r²SCAN's do, so it probably exaggerates differences between layers. The slab's free faces can set its gap. The melt's height is fixed by an assumed volume for each oxide, which the added thickness mostly repeats.", "note": "This is one small glass. Its step scatters from glass to glass by 0.6 to 1.2 V, depending on the layer, so only the mean of many is a prediction. A state's shares are as our DFT code divides it among the atoms, and another division would give other shares.", "caution": "Some of these results are doubtful; see the notes after them.", "zero_of_the_shifts": "The blank only adds HfO₂ to HfO₂, which should shift nothing, yet its vacuum step lies 0.26 ± 0.05 V from that of the stack with no layer, for an unknown cause. So the zero of these shifts is unsure by about that much, and those from the blank were mostly more negative than the measured ones.", "threshold_shift_of_all_cells_V": {"mean": -1.059, "standard_error": 0.084, "cells": 127, "mean_from_the_stack_with_no_layer": -0.798}, "r2SCAN": {"vacuum_step_hafnia_less_silica_eV": -0.069, "slab_gap_eV": 3.657, "highest_filled_state_shares": {"Si": 0.0, "O": 0.94, "Hf": 0.03, "Ba": 0.01, "Tb": 0.03}, "lowest_empty_state_shares": {"Si": 0.23, "O": 0.69, "Hf": 0.0, "Ba": 0.07, "Tb": 0.0}, "threshold_shift_V": -1.797, "largest_force_left_eV_per_angstrom": 1.118, "dopants": {"Ba": {"effective_coordination_number": 5.42, "oxygen_bond_angstrom": 2.723, "share_of_its_oxygens_on_Si": 0.57, "share_of_its_oxygens_on_Hf": 0.5}, "Tb": {"effective_coordination_number": 6.42, "oxygen_bond_angstrom": 2.329, "share_of_its_oxygens_on_Si": 0.4, "share_of_its_oxygens_on_Hf": 0.8}}, "Si_O_Si_bridges": 41, "oxygens_on_one_Si": 14, "O_O_bonds": 0}, "structure_from_the_learned_potentials": {"cell_angstrom": [10.5, 10.5, 30.0], "elements": "Si O O O O Si O Si O O O O O O O O Si O O O O Si Si O Si Si Si Si O O O O O O O O O Si O O O Si Si O O O Si O Si Si Si Si O O Si O O O O O O O Si Si O O Si Si O Si O O O O O O O Hf O O O O O O Hf Hf Hf Hf Hf Hf Hf O O Hf Hf Hf Hf Hf Hf Hf Hf Hf Hf O O O O O Hf O O O Hf O O Hf O O O O O O O O O O O O O Hf O O Hf O O O O O Hf O O O O O Ba Ba O Ba Ba O O O Ba Ba O O Tb O Tb O O", "tags": "00000110011001011111111110001000100000011011111001110100100101001111111022111212111212111222212111111221221221112122111222122212221122221112211211111111111111111", "positions_angstrom": [[9.438, 1.567, 7.504], [3.667, 6.087, 7.663], [10.252, 8.343, 5.883], [7.912, 2.169, 7.657], [0.241, 3.894, 8.785], [0.11, 6.832, 11.891], [3.37, 6.656, 13.392], [0.986, 3.529, 7.412], [6.335, 0.138, 7.418], [7.081, 5.589, 11.52], [4.982, 8.858, 14.316], [3.45, 8.221, 9.187], [4.907, 9.695, 5.526], [1.693, 2.409, 10.442], [9.073, 8.654, 8.383], [2.627, 4.176, 12.21], [3.161, 5.0, 13.587], [4.086, 1.959, 11.519], [1.644, 7.318, 11.648], [3.719, 8.954, 12.044], [4.108, 3.724, 9.963], [6.391, 6.9, 10.893], [7.524, 4.03, 16.559], [0.11, 5.33, 11.146], [9.886, 4.817, 9.795], [6.342, 1.71, 7.774], [2.511, 9.424, 8.597], [1.383, 8.343, 6.087], [0.489, 9.867, 15.823], [2.467, 2.821, 7.534], [5.47, 8.047, 7.467], [5.261, 2.635, 6.957], [6.45, 3.048, 11.404], [9.355, 0.16, 6.723], [1.267, 4.969, 6.738], [10.402, 2.577, 6.648], [9.43, 6.233, 9.123], [3.481, 10.419, 5.938], [10.253, 1.352, 8.898], [1.783, 10.345, 9.695], [5.3, 6.546, 9.743], [2.72, 5.62, 6.417], [2.615, 7.981, 12.732], [8.604, 3.912, 10.22], [5.893, 1.719, 9.344], [6.001, 10.435, 12.405], [2.979, 3.129, 11.043], [7.583, 8.795, 6.138], [6.082, 9.27, 6.603], [5.208, 2.623, 10.496], [5.186, 9.124, 12.749], [8.969, 7.666, 9.633], [2.229, 6.995, 5.653], [10.412, 0.807, 11.471], [9.071, 9.065, 6.794], [2.196, 9.582, 5.368], [2.126, 1.018, 14.309], [1.453, 8.596, 7.693], [3.56, 4.339, 5.75], [7.426, 7.874, 10.106], [3.37, 10.364, 7.579], [9.813, 7.977, 10.957], [4.518, 7.212, 8.476], [3.714, 2.834, 6.437], [6.256, 3.037, 16.296], [8.454, 3.608, 12.89], [1.826, 10.055, 14.85], [7.717, 4.082, 11.606], [1.714, 8.849, 13.74], [0.782, 1.056, 10.182], [4.674, 4.57, 13.922], [3.457, 1.497, 5.507], [0.399, 9.747, 22.605], [3.903, 1.973, 22.814], [6.805, 6.394, 20.153], [2.422, 8.294, 20.971], [6.206, 10.287, 20.443], [7.402, 0.501, 24.194], [6.186, 3.105, 20.876], [7.397, 9.747, 22.607], [3.43, 9.033, 18.533], [4.313, 6.034, 19.073], [2.098, 3.158, 20.99], [5.649, 6.908, 24.625], [7.56, 4.599, 20.298], [3.901, 0.499, 24.193], [1.711, 9.302, 17.556], [7.085, 8.408, 20.005], [3.46, 6.534, 20.667], [2.15, 8.338, 23.09], [9.15, 3.091, 23.11], [9.148, 4.465, 24.579], [2.151, 1.651, 24.629], [10.138, 7.309, 19.258], [5.65, 8.338, 23.09], [0.263, 10.221, 20.662], [5.396, 1.943, 17.808], [7.312, 1.387, 20.582], [5.036, 8.961, 16.501], [2.476, 2.082, 19.195], [3.983, 9.818, 20.321], [7.399, 5.757, 24.204], [3.899, 5.758, 24.204], [1.614, 0.788, 17.951], [9.149, 6.907, 24.625], [5.648, 9.712, 24.557], [5.95, 7.693, 12.25], [2.148, 4.465, 24.578], [5.651, 3.09, 23.11], [5.167, 8.12, 20.962], [6.0, 8.604, 18.364], [4.521, 6.892, 16.365], [0.399, 5.757, 24.203], [1.588, 5.909, 20.085], [3.898, 4.498, 22.625], [0.401, 0.501, 24.193], [9.219, 0.805, 20.318], [6.777, 8.079, 15.9], [0.774, 7.342, 17.552], [0.399, 4.499, 22.623], [5.65, 4.466, 24.578], [7.4, 4.5, 22.624], [9.417, 5.56, 19.987], [0.4, 1.976, 22.814], [9.153, 9.71, 24.558], [2.149, 6.907, 24.623], [3.703, 3.06, 17.896], [3.9, 7.221, 22.808], [0.399, 7.221, 22.806], [9.15, 8.336, 23.09], [2.13, 0.429, 20.569], [9.054, 3.267, 20.992], [2.152, 3.09, 23.11], [9.151, 1.65, 24.632], [7.4, 7.22, 22.807], [7.402, 1.975, 22.815], [5.258, 0.48, 16.542], [7.353, 4.444, 18.231], [0.446, 4.242, 20.427], [5.653, 1.65, 24.632], [2.151, 9.712, 24.558], [0.792, 3.305, 18.727], [0.187, 9.312, 18.955], [3.895, 9.746, 22.605], [4.733, 1.829, 14.223], [0.193, 3.098, 13.811], [8.953, 3.431, 16.183], [2.524, 5.307, 17.205], [8.026, 0.437, 11.041], [4.316, 1.106, 19.399], [2.966, 9.467, 15.921], [9.229, 8.458, 20.907], [9.619, 1.422, 17.534], [9.328, 7.616, 15.575], [7.174, 5.476, 15.877], [7.215, 1.723, 18.663], [6.247, 6.448, 17.801], [10.016, 6.719, 13.334], [5.662, 6.567, 14.539], [8.408, 7.626, 18.433], [2.065, 4.665, 14.685]]}, "structure_after_r2SCAN": {"cell_angstrom": [10.5, 10.5, 30.0], "elements": "Si O O O O Si O Si O O O O O O O O Si O O O O Si Si O Si Si Si Si O O O O O O O O O Si O O O Si Si O O O Si O Si Si Si Si O O Si O O O O O O O Si Si O O Si Si O Si O O O O O O O Hf O O O O O O Hf Hf Hf Hf Hf Hf Hf O O Hf Hf Hf Hf Hf Hf Hf Hf Hf Hf O O O O O Hf O O O Hf O O Hf O O O O O O O O O O O O O Hf O O Hf O O O O O Hf O O O O O Ba Ba O Ba Ba O O O Ba Ba O O Tb O Tb O O", "tags": "00000110011001011111111110001000100000011011111001110100100101001111111022111212111212111222212111111221221221112122111222122212221122221112211211111111111111111", "positions_angstrom": [[9.438, 1.567, 7.504], [3.667, 6.087, 7.663], [10.252, 8.343, 5.883], [7.912, 2.169, 7.657], [0.241, 3.894, 8.785], [0.25, 6.957, 11.827], [3.437, 6.439, 13.429], [0.986, 3.529, 7.412], [6.335, 0.138, 7.418], [6.993, 5.384, 11.397], [5.502, 8.391, 14.521], [3.45, 8.221, 9.187], [4.907, 9.695, 5.526], [1.853, 2.367, 10.426], [9.073, 8.654, 8.383], [2.738, 3.972, 12.365], [3.246, 4.822, 13.748], [4.242, 1.814, 11.609], [1.784, 7.469, 11.716], [3.895, 8.905, 12.468], [4.303, 3.673, 10.16], [6.414, 6.77, 10.868], [8.101, 3.568, 16.526], [0.33, 5.474, 11.055], [9.983, 4.856, 9.832], [6.342, 1.71, 7.774], [2.511, 9.424, 8.597], [1.383, 8.343, 6.087], [0.924, 9.498, 16.232], [2.467, 2.821, 7.534], [5.47, 8.047, 7.467], [5.261, 2.635, 6.957], [6.702, 2.804, 11.475], [9.355, 0.16, 6.723], [1.267, 4.969, 6.738], [10.402, 2.577, 6.648], [9.43, 6.233, 9.123], [3.481, 10.419, 5.938], [10.253, 1.352, 8.898], [1.767, 10.34, 9.686], [5.326, 6.53, 9.695], [2.72, 5.62, 6.417], [2.754, 7.853, 12.934], [8.805, 3.888, 10.376], [5.936, 1.678, 9.352], [6.24, 10.206, 12.68], [3.133, 3.002, 11.154], [7.583, 8.795, 6.138], [6.082, 9.27, 6.603], [5.376, 2.51, 10.62], [5.436, 8.87, 13.002], [9.021, 7.664, 9.624], [2.229, 6.995, 5.653], [10.444, 0.912, 11.481], [9.071, 9.065, 6.794], [2.196, 9.582, 5.368], [2.226, 0.81, 14.601], [1.453, 8.596, 7.693], [3.56, 4.339, 5.75], [7.5, 7.778, 10.177], [3.37, 10.364, 7.579], [9.977, 8.085, 10.832], [4.518, 7.212, 8.476], [3.714, 2.834, 6.437], [6.946, 2.47, 16.2], [8.518, 3.818, 13.075], [2.118, 9.809, 15.126], [7.835, 4.011, 11.697], [1.849, 8.601, 14.038], [0.816, 1.095, 10.175], [4.73, 4.339, 14.175], [3.457, 1.497, 5.507], [1.232, 9.146, 22.649], [4.737, 1.372, 22.858], [7.581, 5.778, 20.187], [3.322, 7.716, 21.007], [7.065, 9.759, 20.541], [8.235, -0.1, 24.238], [7.0, 2.484, 20.908], [8.231, 9.146, 22.651], [4.159, 8.533, 18.477], [4.991, 5.472, 19.15], [2.927, 2.625, 21.034], [6.483, 6.307, 24.669], [8.306, 3.988, 20.29], [4.735, -0.101, 24.237], [2.349, 8.692, 17.662], [7.921, 7.828, 20.14], [4.184, 5.904, 20.771], [2.983, 7.738, 23.134], [9.984, 2.491, 23.154], [9.982, 3.865, 24.623], [2.985, 1.05, 24.673], [10.829, 6.672, 19.323], [6.484, 7.737, 23.134], [1.338, 9.802, 20.742], [6.236, 1.446, 17.867], [8.237, 0.809, 20.636], [5.619, 8.531, 16.71], [3.352, 1.527, 19.325], [4.916, 9.2, 20.315], [8.233, 5.157, 24.248], [4.733, 5.157, 24.248], [2.155, 0.123, 18.485], [9.983, 6.306, 24.669], [6.482, 9.111, 24.601], [6.013, 7.499, 12.24], [2.981, 3.865, 24.622], [6.485, 2.489, 23.154], [6.043, 7.539, 21.068], [6.653, 8.144, 18.565], [5.03, 6.468, 16.482], [1.233, 5.156, 24.247], [2.282, 5.376, 20.18], [4.732, 3.897, 22.668], [1.234, -0.1, 24.237], [10.133, 0.176, 20.34], [7.313, 7.586, 16.096], [1.411, 6.785, 17.545], [1.232, 3.898, 22.667], [6.483, 3.865, 24.622], [8.234, 3.899, 22.668], [10.16, 4.827, 19.829], [1.234, 1.375, 22.858], [9.986, 9.11, 24.602], [2.982, 6.306, 24.667], [4.464, 2.472, 17.885], [4.734, 6.62, 22.852], [1.233, 6.62, 22.85], [9.984, 7.736, 23.134], [3.201, -0.054, 20.842], [9.85, 2.647, 21.024], [2.986, 2.489, 23.154], [9.985, 1.049, 24.676], [8.233, 6.62, 22.851], [8.236, 1.375, 22.859], [5.921, 0.021, 16.594], [7.909, 3.859, 18.212], [1.222, 3.653, 20.479], [6.486, 1.049, 24.676], [2.985, 9.112, 24.602], [1.695, 2.808, 18.766], [1.202, 8.489, 19.337], [4.729, 9.145, 22.649], [4.946, 1.518, 14.516], [0.304, 2.865, 13.814], [9.587, 3.124, 16.132], [3.158, 4.739, 17.276], [8.112, 0.12, 11.099], [5.172, 0.501, 19.35], [3.439, 9.292, 15.977], [9.878, 7.726, 20.971], [10.444, 1.165, 17.597], [9.871, 7.173, 15.696], [7.636, 5.012, 15.921], [8.072, 1.178, 18.716], [6.875, 5.98, 17.899], [10.003, 6.854, 13.196], [6.13, 6.157, 14.658], [9.109, 7.104, 18.482], [2.085, 4.536, 14.795]]}, "notes_on_the_results": {"known_limit": "Where our DFT code holds a lanthanide's 4f shell in the core, it uses pslibrary's PAW files with an added f projector. That projector was set by agreement with VASP, so a repeat in VASP isn't wholly independent. "}, "run_times": ["melt and quench of 2 cells with the learned potential PET-MAD, 64 runs (161 atoms): 2,252 to 5,806 s each on 4 vCPUs (AMD EPYC, Intel Xeon).", "r²SCAN relaxation in our DFT code, 127 runs (161 atoms): 147 to 1,047 s each on 16 vCPUs (AMD EPYC, Intel Xeon).", "HSE06 single point in our DFT code, 4 runs (161 atoms): 501 to 868 s each on 16 vCPUs (AMD EPYC, Intel Xeon)."]}